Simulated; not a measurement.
{"formula": "Y2SnSb", "space_group": "Cmcm", "property": "relaxed structure and formation energy", "method": {"name": "r²SCAN+rVV10", "program": "dft"}, "notes": ["A learned potential took the relaxation's first steps, and DFT finished it. No distortion of lower symmetry was looked for, except any that an order of spins or orbitals brings, so the crystal may be unstable against one.", "The values with spin–orbit coupling rest on a further run, with no atom moved. All the others leave it out.", "The hull is built from a list of measured and predicted phases of these elements, in the same method. Most of those were relaxed by a learned potential and then loosely by DFT, which in a few left the potential's cell as it was.", "In our tests the cohesive energies of 22 transition metals missed by 0.4 eV per atom on average, and a compound carries its elements' errors in proportion.", "The states at the Fermi level are averaged over about 0.1 eV.", "A label such as Y1 counts that element's sites, in the structure's order.", "The formation energy is relative to hcp Y (ferromagnetic in r²SCAN+rVV10, unlike the real metal; the moments lower that metal by about 40 meV per Y atom), grey Sn and rhombohedral Sb.", "Our list of phases has no other structure of this formula, so none was compared."], "values": {"formation_energy_eV_per_atom": -1.134, "energy_above_hull_meV_per_atom": 14, "cohesive_energy_eV_per_atom": 4.87, "band_gap_eV": 0.0, "states_at_fermi_level_per_eV_per_atom": 0.35, "unenhanced_sommerfeld_coefficient_mJ_per_K2_per_mol_of_atoms": 0.82, "density_g_per_cm3": 6.1, "volume_Å3_per_atom": 28.48, "magnetic_order": "none", "formation_energy_with_spin_orbit_eV_per_atom": -1.136, "band_gap_with_spin_orbit_eV": 0.0, "states_at_fermi_level_with_spin_orbit_per_eV_per_atom": 0.35, "dimensions_of_bonding": 3, "is_polar": false, "nearest_neighbours_Å": {"Y–Sb": 2.98, "Sn–Sn": 3.08}, "neighbours": {"Y1": "1 Sb at 2.98 Å, 6 Sn (4 at 3.12 and 2 at 3.41 Å) and 2 Y at 3.67 Å", "Y2": "5 Sb (1 at 3.05 and 4 at 3.10 Å) and 1 Sn at 3.26 Å", "Sn": "2 Sn at 3.08 Å and 7 Y (4 at 3.12, 1 at 3.26 and 2 at 3.41 Å)", "Sb": "6 Y (1 at 2.98, 1 at 3.05 and 4 at 3.10 Å) [octahedron]"}, "lowest_mixture_of_other_formulas": [{"formula": "YSb", "space_group": "Fm-3m", "share_of_atoms": 0.5, "formation_energy_eV_per_atom": -1.405, "structure_is_from": "the Materials Project"}, {"formula": "YSn", "space_group": "Cmcm", "share_of_atoms": 0.5, "formation_energy_eV_per_atom": -0.891, "structure_is_by_analogy": true}], "energy_above_that_mixture_meV_per_atom": 14}, "structure": {"cell": {"a": 4.454, "b": 23.763, "c": 4.305}, "sites": [["Y", "4c", 0, 0.0625, 0.25], ["Y", "4c", 0, 0.3164, 0.25], ["Sn", "4c", 0, 0.4536, 0.25], ["Sb", "4c", 0, 0.1879, 0.25]], "relaxed_in": "r²SCAN+rVV10", "before_relaxation": {"source": "a calculated one from the Alexandria database", "space_group": "Cmcm", "cell": {"a": 4.472, "b": 23.866, "c": 4.335}, "sites": [["Y", "4c", 0, 0.0627, 0.25], ["Y", "4c", 0, 0.3165, 0.25], ["Sn", "4c", 0, 0.4536, 0.25], ["Sb", "4c", 0, 0.1881, 0.25]]}}, "notes_on_the_results": {"notes": ["The relaxed crystal is itself among the listed phases, one from Alexandria.", "No lower state came from starting with parallel or opposed spins."], "on_the_method": {"known_error": "On compounds with a large volume per atom in our tests, it missed measured formation enthalpies by 0.06 eV per atom and volumes by 1.7% on average. Its competing phases and elements may have used any of our builds. Put on one zero, their energies agreed within 0.13 meV per atom in nine of ten, but about one magnetic run in fifty ended in another state."}}, "run_times": {"relaxation_and_ground_state": ["The learned potential PET-MAD, first guess at the structure, which DFT may not use (8 atoms): 11 s on 4 vCPUs (AMD EPYC).", "r²SCAN+rVV10 single point, 7 runs (8 atoms): from 9 s (128 k-points, light settings) to 22 s (128 k-points, spin-polarised, light settings) on 4 vCPUs (AMD EPYC), summing to 1.9 min.", "r²SCAN+rVV10 single point, 5 runs: from 9 s (8 atoms, 480 k-points) to 15 s (16 atoms, 80 k-points, spin-polarised, light settings) on 16 vCPUs (AMD EPYC), summing to 61 s.", "r²SCAN+rVV10 relaxation (8 atoms, 243 k-points, 6 steps): 14 s on 16 vCPUs (AMD EPYC).", "r²SCAN+rVV10 single point with band energies (8 atoms, 243 k-points, bands at 177 k-points): 7 s on 16 vCPUs (AMD EPYC).", "r²SCAN+rVV10 single point with density of states (8 atoms, 100 k-points, 800-point k-mesh for the density of states): 10 s on 16 vCPUs (AMD EPYC).", "r²SCAN+rVV10+SOC single point with density of states (8 atoms, 100 k-points, 800-point k-mesh for the density of states): 26 s on 16 vCPUs (AMD EPYC).", "Together these used 40 vCPU-minutes."]}}